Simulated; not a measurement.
{"formula": "NiFeS4", "space_group": "P2_1/c", "property": "electric field gradients and quadrupole couplings", "method": {"name": "r²SCAN", "program": "our DFT code", "known_error": "In our tests on 74 crystals, none a known magnet or with a U, 83 quadrupole couplings lay typically 10% from the measured ones, but small ones can be far off, and in four salts with nearly degenerate d orbitals Fe's Mössbauer splittings were mostly 1.6 to 3 times too large."}, "notes": ["The gradients are for atoms at rest. Vzz is the tensor's principal value of largest size. A coupling is the size of eQVzz/h, for the isotope's tabulated quadrupole moment Q (Stone, IAEA, INDC(NDS)-0833, 2021). A site's number counts its element's sites in the structure's order.", "The gradient at Ni is less sure than the known error says. In our repeats of gradients over 0.3 × 10²¹ V/m² that passed our other checks, our DFT code's and VASP's sizes differed by over a quarter at 17 of 48 sites of Ni and 12 of 44 of Ir, against 4% of all others.", "The gradients are those of the magnetic state, whose order, uneven filling of the orbitals or slight distortion can give a site a gradient or an asymmetry that the structure's symmetry forbids. Where it makes a site's atoms differ, the largest is given. An NQR line leaves out the hyperfine field of that order, which would split it.", "The remaining notes are on the crystal's structure and ground state.", "r²SCAN's large moments can open a gap in a chalcogenide or pnictide of Fe, Co or Ni that is really a metal, as FeSe is, though a real gap may also be over twice as wide.", "r²SCAN can choose the wrong magnetic order, or give one to a crystal that really has none."], "values": {"sites": {"Ni": {"Vzz_1e21_V_per_m2": 2.09, "asymmetry": 0.65, "isotope": "61Ni", "quadrupole_coupling_size_MHz": 8.18, "highest_NQR_line_MHz": 4.37}, "Fe": {"Vzz_1e21_V_per_m2": -2.58, "asymmetry": 0.28}, "S1": {"Vzz_1e21_V_per_m2": 18.7, "asymmetry": 0.06, "Vzz_axis": "towards a neighbouring S", "isotope": "33S", "quadrupole_coupling_size_MHz": 31.3, "highest_NQR_line_MHz": 15.7}, "S2": {"Vzz_1e21_V_per_m2": 18.0, "asymmetry": 0.12, "Vzz_axis": "towards a neighbouring S", "isotope": "33S", "quadrupole_coupling_size_MHz": 30.2, "highest_NQR_line_MHz": 15.1}}}, "structure": {"cell": {"a": 5.556, "b": 5.537, "c": 5.532, "beta": 89.83}, "sites": [["Ni", "2a", 0, 0, 0], ["Fe", "2d", 0.5, 0, 0.5], ["S", "4e", 0.1187, 0.1037, 0.6039], ["S", "4e", 0.4001, 0.6173, 0.6176]], "relaxed_in": "r²SCAN", "starting_structure": "a calculated one from the Materials Project"}, "ground_state": {"method": "r²SCAN", "program": "our DFT code", "energy_above_hull_meV_per_atom": 14, "magnetic_order": "antiferromagnetic"}, "notes_on_the_results": {"notes": ["By Löwdin's projections, S1's p orbital along the axis of Vzz holds 1.13 electrons, and the two across it 1.65 each on average; S2's p orbital along the axis of Vzz holds 1.14 electrons, and the two across it 1.62 each on average. These counts move charge from anions to cations, so they compare only between sites with like neighbours, and to about 0.03 electron. In our tests such counts followed large changes of a gradient, but not always those of about 10%."]}, "run_times": {"this_property": ["Our DFT code, r²SCAN single point with electric field gradients (12 atoms, 250 k-points, spin-polarised): 38 s on 16 vCPUs (AMD EPYC).", "Our DFT code, r²SCAN single point (12 atoms, 250 k-points, spin-polarised): 54 s on 16 vCPUs (AMD EPYC).", "Together these used 25 vCPU-minutes."]}}